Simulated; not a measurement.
{"formula": "FrMnFeF6", "space_group": "Imma", "property": "orbital make-up of the electronic states", "method": {"name": "r²SCAN+U (U = 1.7 eV on Mn and 2.5 eV on Fe), with Löwdin's projections of the states", "program": "our DFT code", "known_error": "In our tests on eleven compounds of Cr to Ni, VASP's U, which acts on other orbitals than our DFT code's, gave the d states 1 to 9 points more of the valence edge, in one made the lowest empty state another band's, and moved the d states' centre up by up to 0.4 eV and the anion's p down by up to 0.6 in the five where those were compared, while another choice of orbitals often changes a share by 10 to 60% of itself."}, "notes": ["Our DFT code projects the states on free atoms' orbitals, made orthogonal by Löwdin's method, and our own script averages over energy, so counts and shares are approximate.", "A shell's centre is the mean energy of the middle 80% of its filled states, over all its element's atoms, and its marks are the means around their 10% and 90% points. Its count includes its share of the bonds, so a formally empty shell has one too.", "What a shell has below the lowest energy that is counted, as in the 2s bands of N, O and F, is left out, so its count can be short.", "Energies are from the valence-band top, and states are counted down to −12 eV. A shell may have gaps between its marks, so its centre is a mean and needn't be a level. Weight in a distant band can pull a mark far out, and the centre too.", "The U lowers the filled states of the shell that it acts on and raises the empty ones, so these figures depend on its size.", "The shares of the highest filled and the lowest empty state are means over any states that are degenerate with them. Those within 0.3 eV can differ, since a flatter band nearby can outweigh that state.", "The rest of the states lies in shells that aren't named, such as most elements' outer s, or in no orbital, as between the atoms. Most metals' empty p shells aren't projected on, so their neighbours' counts and shares take in part of that weight.", "The values leave out spin–orbit coupling.", "The remaining notes are on the crystal's structure and ground state.", "Nearly all the compounds of Fr from which the hull is built are copies of like elements' compounds, so a missing competing phase is likelier than usual.", "In our tests on five chlorides and bromides, the gap in r²SCAN with a U was up to 1.5 eV too narrow. We have tested no fluoride, whose gap may be several eV too narrow.", "r²SCAN+U can choose the wrong magnetic order, or give one to a crystal that really has none."], "values": {"filled_shells": {"Mn 3d": {"electrons_per_atom": 5.1, "centre_eV": -2.29, "lower_mark_eV": -5.7, "upper_mark_eV": -0.7}, "Fe 3d": {"electrons_per_atom": 5.5, "centre_eV": -7.68, "lower_mark_eV": -9.1, "upper_mark_eV": -3.8}, "F 2p": {"electrons_per_atom": 5.7, "centre_eV": -5.03, "lower_mark_eV": -7.0, "upper_mark_eV": -3.7}}, "shares_within_0.3_eV_of_the_valence_band_top_percent": {"Mn 3d": 64, "F 2p": 29, "Fe 3d": 4, "the rest": 3}, "shares_within_0.3_eV_of_the_conduction_band_bottom_percent": {"Fe 3d": 91, "F 2p": 7, "Mn 3d": 1, "the rest": 1}, "shares_of_the_highest_filled_state_percent": {"Mn 3d": 65, "F 2p": 33, "the rest": 3}, "shares_of_the_lowest_empty_state_percent": {"Fe 3d": 94, "F 2p": 5}}, "structure": {"cell": {"a": 7.544, "b": 7.519, "c": 10.63}, "sites": [["Fr", "4e", 0, 0.25, 0.6251], ["Mn", "4c", 0.25, 0.25, 0.25], ["Fe", "4a", 0, 0, 0], ["F", "4e", 0, 0.25, 0.3294], ["F", "4e", 0, 0.25, 0.9434], ["F", "16j", 0.1818, 0.0461, 0.1229]], "relaxed_in": "r²SCAN+U (U = 1.7 eV on Mn and 2.5 eV on Fe)", "starting_structure": "a guess, made by putting other elements into another crystal's structure, with its cell estimated from like compounds, by learned potentials and a fit to DFT's volumes"}, "ground_state": {"method": "r²SCAN+U", "program": "our DFT code", "energy_above_hull_meV_per_atom": 0, "magnetic_order": "ferrimagnetic"}, "run_times": {"this_property": ["Our DFT code, r²SCAN+U single point with density of states (18 atoms, 5×5×5 k-mesh, 9×9×9 k-mesh for the density of states, spin-polarised): 39 s on 16 vCPUs (AMD EPYC)."]}}